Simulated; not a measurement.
{"formula": "MgS", "space_group": "R3m", "property": "Seebeck coefficient against doping and temperature", "of": {"carriers": "electrons"}, "method": {"name": "Boltzmann equation at a constant relaxation time, on HSE06's bands with spin–orbit coupling, as our own script fitted them to its levels and r²SCAN's", "program": "The DFT code and BoltzTraP2 26.3.1", "known_error": "In our only tests with gaps over 1 eV in r²SCAN, on three oxides and TiCoSb, whose gaps reach 2.2 eV, it fell short of all 14 measured coefficients, typically by a third."}, "notes": ["BoltzTraP2 interpolated the bands from 71 k-points that symmetry leaves distinct, and misses further points near the edges by about 4 meV.", "Each mass is that of one parabolic band with as many electrons and the same conductivity or Seebeck coefficient.", "The values without an axis are for grains of all orientations side by side.", "While one sign of carrier conducts, the coefficient depends on how the relaxation time changes with energy, and not on its length. The second set of values has scattering in proportion to the density of states, which in doped crystals missed measurements by more, nearly always falling short, and sometimes had the wrong sign.", "The highest power factor is sought among the dopings of 10¹⁷ to 10²¹ per cm³ that give the coefficient the carriers' own sign, and leave the Fermi level within 0.5 eV of the gap.", "Doping only moves the Fermi level in the static crystal's bands, which is crude at 10²¹ per cm³. Phonon drag and polarons are left out, and whether the crystal can be so doped or so heated isn't calculated.", "The remaining notes are on the crystal's structure and ground state.", "The gap in r²SCAN is typically 20 to 30% too narrow, by our tests."], "caution": "Some of these results are doubtful; see the notes after them.", "values": {"net_doping_per_cm3": [1e+18, 1e+19, 1e+20, 1e+21], "seebeck_coefficient_microvolt_per_K": {"300 K": [-326, -145, -41, null], "600 K": [-416, -224, -76, null], "900 K": [-469, -275, -107, null]}, "seebeck_coefficient_with_scattering_by_density_of_states_microvolt_per_K": {"300 K": [-278, -107, -26, null], "600 K": [-366, -178, -47, null], "900 K": [-418, -225, -68, null]}, "seebeck_coefficient_by_axis_microvolt_per_K": {"a": {"300 K": [-326, -145, -39, null], "600 K": [-416, -225, -75, null], "900 K": [-470, -275, -109, null]}, "c": {"300 K": [-326, -143, -45, null], "600 K": [-415, -224, -77, null], "900 K": [-469, -274, -103, null]}}, "conductivity_over_relaxation_time_1e18_per_ohm_m_s": {"300 K": [0.1, 1.0, 9.3, null], "600 K": [0.099, 0.98, 9.1, null], "900 K": [0.095, 0.95, 8.8, null]}, "conductivity_over_relaxation_time_by_axis_1e18_per_ohm_m_s": {"a": {"300 K": [0.1, 1.0, 9.1, null], "600 K": [0.098, 0.97, 9.0, null], "900 K": [0.095, 0.94, 8.8, null]}, "c": {"300 K": [0.1, 1.0, 9.6, null], "600 K": [0.1, 0.99, 9.4, null], "900 K": [0.096, 0.96, 9.0, null]}}, "fermi_level_above_the_conduction_band_bottom_eV": {"300 K": [-0.03, 0.05, 0.27, null], "600 K": [-0.12, 0.02, 0.26, null], "900 K": [-0.23, -0.04, 0.25, null]}, "conductivity_mass_in_electron_masses": {"300 K": [0.28, 0.28, 0.3, null], "600 K": [0.29, 0.29, 0.31, null], "900 K": [0.3, 0.3, 0.32, null]}, "seebeck_mass_in_electron_masses": {"300 K": [0.27, 0.27, 0.3, null], "600 K": [0.27, 0.27, 0.28, null], "900 K": [0.28, 0.28, 0.28, null]}, "highest_power_factor_over_relaxation_time_1e10_W_per_m_K2_s": {"300 K": 2.1, "600 K": 6.0, "900 K": 11}, "doping_at_that_power_factor_per_cm3": {"300 K": 1e+19, "600 K": 4e+19, "900 K": 6e+19}, "seebeck_coefficient_at_that_power_factor_microvolt_per_K": {"300 K": -137, "600 K": -126, "900 K": -141}, "gap_of_these_bands_eV": 4.52}, "structure": {"cell": {"a": 4.022, "c": 48.572}, "sites": [["Mg", "3a", 0, 0, 0], ["Mg", "3a", 0, 0, 0.1332], ["Mg", "3a", 0, 0, 0.2663], ["Mg", "3a", 0, 0, 0.3999], ["Mg", "3a", 0, 0, 0.5331], ["S", "3a", 0, 0, 0.0505], ["S", "3a", 0, 0, 0.1837], ["S", "3a", 0, 0, 0.317], ["S", "3a", 0, 0, 0.4505], ["S", "3a", 0, 0, 0.5836]], "relaxed_in": "r²SCAN", "starting_structure": "a calculated one from the Alexandria database"}, "ground_state": {"method": "r²SCAN", "program": "dft", "energy_above_hull_meV_per_atom": 24, "magnetic_order": "none"}, "notes_on_the_results": {"notes": ["The bands are r²SCAN's, corrected by a fit to HSE06's own levels at 41 k-points. Near the edges the fit misses a point that is left out of it by about 1 meV, on average.", "The bands have a gap of 4.52 eV, against a gap of 4.13 eV in r²SCAN with spin–orbit coupling.", "Within 0.3 eV of their bottom, the conduction bands have minima at Γ (one valley).", "A null Seebeck coefficient at one doping is where the Fermi level would lie over 0.5 eV beyond the gap, which wasn't calculated.", "The remaining notes are on the crystal's structure and ground state.", "The crystal lies 24 meV per atom above another structure of this formula, a measured one (COD 9008672) in space group Fm-3m."]}, "run_times": {"this_property": ["r²SCAN+SOC single point with band energies, 3 runs (10 atoms, 49 k-points): from 10 s (bands at 21 k-points) to 21 s (bands at 54 k-points) on 16 vCPUs (AMD EPYC), summing to 42 s.", "r²SCAN+SOC single point with band energies (10 atoms, 49 k-points, bands at 5 k-points): 20 s on 4 vCPUs (AMD EPYC).", "Gaussian-process model of a hybrid's correction to the bands, 3 runs: 1 to 2 s each on 4 vCPUs (AMD EPYC), summing to 4 s.", "HSE06+SOC single point with band energies, 2 runs (10 atoms, 25 k-points, light settings): 3.0 min (bands at 16 k-points) and 3.4 min (bands at 20 k-points) on 16 vCPUs (AMD EPYC).", "BoltzTraP2, band interpolation and Boltzmann transport (10 atoms, 28 bands, 71 irreducible k-points): 8 s on 4 vCPUs (AMD EPYC).", "BoltzTraP2, band interpolation and search for valleys (10 atoms, 28 bands, 71 irreducible k-points): 6 s on 4 vCPUs (AMD EPYC).", "Together these used 2.0 vCPU-hours."]}}